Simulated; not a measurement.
{"formula": "Sr3GeO", "space_group": "Pnma", "property": "point defect", "of": {"defect": "Tm on Sr's site", "site": ["Sr", "4c", 0.0073, 0.25, 0.0575]}, "method": {"name": "r²SCAN+rVV10 supercell at one k-point, searched from several starting structures in PBEsol, relaxed in VASP, given its energies by single points in our DFT code, corrected for its size, and set against HSE06's band edges, with the 4f electrons of Tm held in the core, as many as Tm³⁺ has", "program": "VASP 6.6.1 for the supercells' structures, with our DFT code for their energies, our DFT code for the band edges and the permittivity, and pydefect 0.10.1 for the correction", "known_error": "This sort of defect wasn't checked systematically, but donors' levels deeper than 0.1 eV were 0.4 eV from measured ones on average, and anion vacancies' 0.6 eV; any level at which the 4f shell of Tm gains or loses an electron is missing, and so is any charge that needs one; formation energies were 0.5 eV off for Schottky and Frenkel pairs, nearly all in halides, and a like calculation of neutral oxygen vacancies was 0.8 eV off. All those tests but the oxygen vacancies' had VASP's energies for the supercells, and not our DFT code's. The cells weren't relaxed again in our DFT code, which would usually change the energies only slightly."}, "notes": ["O₂ is taken as no richer than at 1000 K and 1 bar, and all else is at 0 K."], "caution": "Some of these results are doubtful; see the notes after them.", "values": {"host_band_gap_eV": 0.73, "stable_charges": [1, 0], "further_charges_may_be_stable": true, "transition_levels": [{"charges": "+1/0", "above_valence_band_eV": 0.73, "below_conduction_band_eV": 0.01, "kind": "shallow donor"}], "formation_energy_with_fermi_level_at_valence_band_top_eV": {"+1": 0.52, "0": 1.25}, "formation_energy_with_fermi_level_in_mid_gap_eV": 0.89, "growth_for_these_energies": {"favours_the_defect": "most", "chemical_potentials_from_elements_at_0_K_eV": {"Tm": -0.94, "Sr": 0.0}, "in_equilibrium_with": ["elemental Sr", "solid Sr₂Ge from the Materials Project", "solid SrTm₂O₄ from the Materials Project"]}}, "structure": {"cell": {"a": 7.109, "b": 10.06, "c": 7.109}, "sites": [["Sr", "4c", 0.0073, 0.25, 0.0575], ["Sr", "8d", 0.2234, 0.0298, 0.7231], ["Ge", "4c", 0.4804, 0.25, -0.0045], ["O", "4a", 0, 0, 0]], "relaxed_in": "r²SCAN+rVV10", "starting_structure": "a measured one from the Crystallography Open Database"}, "ground_state": {"method": "r²SCAN+rVV10", "program": "our DFT code", "energy_above_hull_meV_per_atom": 0, "magnetic_order": "none"}, "notes_on_the_results": {"notes": ["Charges from +1 to −1 were calculated, in a supercell of 60 atoms whose images lie 10.1 Å apart. There, at one mean-value k-point, away from Γ, VASP relaxed nine defect structures with PBEsol, and then, with r²SCAN+rVV10, the best at each charge that the defect held. A relaxation stops, often at its first step in the second functional, once it is predicted to gain under 4 meV more in the first or 8 meV in the second, and that gain is counted. One that runs out of steps may have up to 50 meV left. The size correction (after Kumagai and Oba) uses a static permittivity of 25 to 28 by axis. Of two sites it is on the one that is lowest at a charge of +1, by 0.02 eV in PBEsol. Its other charges were started only there, and on another site its levels may differ.", "Aligned by the mean electrostatic potential, HSE06's valence-band top lies 0.15 eV below r²SCAN+rVV10's, and its conduction-band bottom 0.06 eV above r²SCAN+rVV10's, whose gap is 0.52 eV with the supercell's settings. Unless it is said below, a deep level stays put while those edges move, so its depth changes by that edge's shift.", "The formation energies and levels are from single points in our DFT code with r²SCAN+rVV10, at the same k-point, on the structures that VASP relaxed: the perfect cell's and the defect's at charges of +1, 0 and −1. The elements' energies are our DFT code's too, as the chemical potentials are. The structures, the spins, the orbitals that decide which states count and the band masses are VASP's. So are r²SCAN's own gap and band edges above. Our DFT code holds the 4f electrons of Tm in the core too, with an f projector that was set by agreement with VASP.", "The level (+1/0) is shallow: no deeper state of its electron was found by a search that began in PBEsol, and a hydrogen-like model with a calculated band mass of 0.23 free-electron masses binds it by under 0.01 eV.", "At a charge of +1, it has 2 O at 2.23 Å and 2 Ge at 2.95 to 3.10 Å, where Sr had 2 O at 2.55 Å and 2 Ge at 3.18 to 3.39 Å.", "The 4f electrons of Tm are held in the core, so any band edge, level or trapping that they would bring is left out. At a charge of −1 the extra electrons spread widely from each of the search's usual starting structures that settled in PBEsol, whose conduction band lies too low. So four distorted starting structures were relaxed again at a k-point where that band lies 0.41 eV higher. None gave a settled structure with those electrons localised in the gap. A DX centre isn't ruled out.", "With the Fermi level at the valence-band top, the formation energy is 2.54 eV at a charge of −1. By these runs that charge is never stable, and in a larger cell the defect may not keep it.", "Places off the site weren't searched at a charge of +1, and so small an ion may lie lower at one. Only the nearest neighbours are listed, so longer bonds may be left out.", "The remaining notes are on the crystal's structure and ground state.", "At its size, the gap in r²SCAN+rVV10 is typically 20 to 40% too narrow, by our tests, and can be under half the real one."]}, "run_times": {"this_property": ["Our DFT code, r²SCAN single point, 2 runs (20 atoms): 15 s (24 k-points) and 24 s (72 k-points) on 4 vCPUs (AMD EPYC).", "Our DFT code, r²SCAN single point with band energies (20 atoms, 54 k-points, bands at 74 k-points): 22 s on 16 vCPUs (AMD EPYC).", "Our DFT code, r²SCAN single point with band energies, 2 runs (20 atoms): 18 s (32 k-points, bands at 4 k-points) and 21 s (54 k-points, bands at 5 k-points) on 4 vCPUs (AMD EPYC).", "Our DFT code, HSE06 single point (20 atoms, 32 k-points): 92 s on 32 vCPUs (AMD EPYC).", "Our DFT code, r²SCAN DFPT Γ-point phonons, permittivity and Born charges with their ground state (20 atoms, 72 k-points): 42 min on 16 vCPUs (AMD EPYC).", "Our DFT code, r²SCAN DFPT permittivity and Born charges with their ground state (20 atoms, 294 k-points, further k-points of its own for the field's response): 8.3 min on 16 vCPUs (AMD EPYC).", "pydefect, finite-size charge corrections, 9 runs: 2 to 3 s each on 4 vCPUs (AMD EPYC), summing to 20 s.", "Our DFT code, r²SCAN+rVV10 single point, 3 runs (60 atoms, 1 k-point): from 12 s (charged cell) to 19 s (spin-polarised) on 16 vCPUs (Intel Xeon), summing to 44 s.", "Our DFT code, r²SCAN+rVV10 single point (60 atoms, 1 k-point): 41 s on 4 vCPUs (Intel Xeon).", "Our DFT code, r²SCAN+rVV10 single point with band energies (20 atoms, 32 k-points, bands at 4 k-points): 33 s on 4 vCPUs (Intel Xeon).", "Its runs, timed or not, include those on the perfect crystal, and any on an element, but not those behind its hull of competing phases."]}}